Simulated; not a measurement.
{"formula": "La0.762Nd0.238AlO3", "space_group": "Pm-3m", "property": "random alloy", "of": {"alloy": "La1-xNdxAlO3", "x": 0.238}, "method": {"name": "r²SCAN on a special quasirandom cell of 105 atoms, at 0 K and without the entropy of mixing; the gap is HSE06's without spin–orbit coupling, self-consistent on one k-point, plus what a dense mesh adds in the end members, and with degenerate band edges averaged", "program": "Our DFT code, and icet 4.0 for the arrangement", "known_error": "In our tests on crystals other than halides to which it gave 4 to 6 eV, HSE06 missed 14 measured band gaps by 0.4 eV on average, nearly always too narrow, and 28 edges of absorption by as much, either way; in 15 alloys, mostly of tetrahedral semiconductors, its bowing was 0.2 eV off on average."}, "notes": ["Real 4f levels can lie within the gap, and absorb light below it.", "In our tests two codes' mixing energies differed by up to 1.3 meV per atom, which here would be 0.04 eV in the interaction parameter.", "Holding 4f in the core leaves false steps in volume: in our tests on insulators it was about 2% too large with Pr or Nd and 1 to 2% too small with Dy to Tm, against about 0.5% too large with La, Y or Lu. So the end members' difference in size, and the mixing energy that comes from it, can be far off where that difference is small.", "The distances are means over each shared site's 12 nearest atoms.", "Nd is calculated as trivalent, with its 4f electrons held in the core, so their moment and levels are left out. Its PAW file is pslibrary's, regenerated with an added f projector that was set by agreement with VASP.", "Holding 4f in the core leaves false steps in formation energy from one lanthanide to the next. In our tests against measurement, and relative to La₂O₃, the sesquioxides in plain r²SCAN are bound too weakly by 0.4 eV for each Pr, 0.25 for Nd and 0.1 for Sm, and too strongly by up to 0.1 for Tb to Er and 0.2 for Tm. Gd's and Lu's, with 4f in the valence, are 0.15 and 0.2 too weak on that scale. The steps are smaller in alloys. A frozen 4f shell overstates the lanthanides' contraction. In our r²SCAN tests against measured cells, insulators' volumes were typically 2% too large with Pr or Nd and 1 to 2% too small with Dy to Tm, against 0.5% too large with Y, La or Lu."], "caution": "Some of these results are doubtful; see the notes after them.", "structure": {"cell": {"a": 3.779}, "sites": [[{"La": 0.762, "Nd": 0.238}, "1a", 0, 0, 0], ["Al", "1b", 0.5, 0.5, 0.5], ["O", "3c", 0, 0.5, 0.5]], "relaxed_in": "r²SCAN", "starting_structure": "one between the relaxed LaAlO3 and NdAlO3, both begun in the structure of LaAlO3, which is a calculated one from the Materials Project"}, "values": {"band_gap_eV": 4.86, "band_gap_with_spin_orbit_eV": null, "gap_type": "indirect", "valence_top_at": "R", "conduction_bottom_at": "Γ", "least_direct_gap_eV": 5.06, "bowing_at_this_x_eV": -0.71, "end_members_gaps_in_this_structure_eV": {"LaAlO3": 4.86, "NdAlO3": 4.33}, "mixing_energy_meV_per_atom": 0.2, "interaction_parameter_eV_per_shared_site": 0.006, "formation_energy_eV_per_atom": -3.6, "density_g_per_cm3": 6.62, "volume_Å3_per_atom": 10.79, "volume_above_vegards_law_percent": 0.1, "mean_nearest_neighbour_distances_Å": {"La–O": 2.68, "Nd–O": 2.66}}, "ground_state": {"method": "r²SCAN", "program": "our DFT code", "energy_above_hull_meV_per_atom": 7}, "notes_on_the_results": {"notes": ["Those differ slightly, which adds to the error of any difference between the runs, and can by itself fail a check.", "The gap lies 0.1 eV above the line between the end members', which may come from a distortion that they weren't free to make, or from so small a cell's lack of the clusters that would narrow it. The bowing is in the same doubt.", "The gap with spin–orbit coupling isn't given, since our DFT code can't add it with the PAW data that hold the 4f electrons of Nd in the core.", "By a learned potential, NdAlO3 would distort in this structure and gain 9 meV per atom. Its energy and volume leave that out, while the alloy's cell was free to distort, so the mixing energy may be too low, and the departure from Vegard's law may be the distortion's.", "Among measured and predicted phases the hull is of LaAlO3 (R-3c) and NdAlO3 (R-3c), and lies 7 meV per atom below the end members in this structure, from which the mixing energy is taken.", "The structure is the supercell's average, in LaAlO3's symmetry, and the atoms lie up to 0.16 Å from its sites. A learned potential took the relaxation's first steps, and DFT finished it.", "The formation energy is relative to double hcp La, double hcp Nd, fcc Al and O₂ molecules."]}, "run_times": {"this_property": ["Our DFT code, r²SCAN single point, 2 runs (5 atoms): 2 s (686 k-points) and 7 s (256 k-points, spin-polarised) on 4 vCPUs.", "Our DFT code, r²SCAN relaxation (5 atoms, 256 k-points, 5 steps): 8 s on 4 vCPUs (Intel Xeon).", "Our DFT code, r²SCAN single point with band energies, 2 runs (5 atoms, 256 k-points): 3 s (bands at 16 k-points) and 7 s (bands at 72 k-points) on 4 vCPUs.", "The learned potential PET-OMat, first guess at the structure, which DFT may not use (5 atoms): 12 s on 4 vCPUs (AMD EPYC).", "Our DFT code, r²SCAN single point, 4 runs (5 atoms): from 4 s (686 k-points) to 6 s (256 k-points, spin-polarised) on 4 vCPUs, summing to 19 s.", "Our DFT code, r²SCAN relaxation (5 atoms, 256 k-points, 6 steps): 8 s on 4 vCPUs (AMD EPYC).", "Our DFT code, r²SCAN relaxation (105 atoms, 2×2×2 k-mesh, 6 steps): 61 s on 16 vCPUs (AMD EPYC).", "Our DFT code, r²SCAN single point with band energies, 3 runs (5 atoms, 256 k-points): from 5 s (bands at 72 k-points) to 5 s (bands at 10 k-points) on 4 vCPUs (AMD EPYC), summing to 15 s.", "Our DFT code, r²SCAN single point with band energies (105 atoms, 1 k-point, bands at 2 k-points): 16 s on 16 vCPUs (AMD EPYC).", "The learned potential PET-OMat, relaxations of the shaken end members, with the choice of their supercell (105 atoms): 87 s on 4 vCPUs (AMD EPYC).", "Our DFT code, HSE06 single point with band energies, 2 runs (5 atoms, bands at 2 k-points): 5 s (5×5×5 k-mesh) and 6 s (21 k-points) on 16 vCPUs (AMD EPYC).", "Our DFT code, HSE06 single point with band energies, 2 runs (5 atoms, bands at 2 k-points): 12 s (5×5×5 k-mesh) and 13 s (21 k-points) on 16 vCPUs (AMD EPYC).", "icet and the learned potential PET-OMat, search for a special quasirandom structure, and its relaxation to start DFT from (105 atoms): 3.7 min on 4 vCPUs (AMD EPYC).", "Our DFT code, HSE06 single point with unfolded bands (105 atoms, 1 k-point, bands at 2 k-points): 9.9 min on 16 vCPUs (AMD EPYC).", "Together these used 3.6 vCPU-hours.", "Its runs, timed or not, include those on its pure end members."]}}